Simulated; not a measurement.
{"formula": "SnF2", "space_group": "P4_12_12", "property": "refractive index and optical absorption", "method": {"name": "r²SCAN by independent particles, moved to HSE06's gap, without excitons, local fields, phonons or spin–orbit coupling", "program": "dft", "known_error": "In our tests on 54 crystals with direct gaps over 1.2 eV, it missed the refractive index measured below the gap by 3% on average, while Abbe numbers were about a quarter too high, and absorption near the edge was often only half the measured."}, "notes": ["The onsets rest on HSE06's gap, which is too narrow in such halides, and leave out excitons, which lower a real edge and so take back part of that error. In our tests on five, that gap lay from 1.5 eV under the measured edge of absorption to 0.3 above it.", "Coordinates of k are in the reciprocal axes of the conventional cell.", "The remaining notes are on the crystal's structure and ground state.", "A real form can lie above another if it is made at high pressure or temperature. DFT can also misrank two forms, as r²SCAN puts rutile above anatase, and hcp Co above bcc.", "The gap of a halide in r²SCAN is typically 25 to 35% too narrow, by our tests."], "caution": "Some of these results are doubtful; see the notes after them.", "structure": {"cell": {"a": 5.056, "c": 8.594}, "sites": [["Sn", "4a", 0.0024, 0.0024, 0], ["F", "8b", 0.1349, 0.2789, 0.6569]], "relaxed_in": "r²SCAN", "starting_structure": "a calculated one from the Materials Project"}, "values": {"refractive_index_at_long_wavelengths": 1.8, "electronic_permittivity": 3.26, "refractive_index_at_589_nm": 1.86, "refractive_index_at_589_nm_by_polarisation": {"across c": 1.85, "along c": 1.88}, "birefringence_at_long_wavelengths": 0.028, "birefringence_at_589_nm": 0.035, "abbe_number": 21, "onset_of_direct_absorption_at_1_per_μm_eV": 4.91, "onset_above_band_gap_eV": 0.71, "onset_of_direct_absorption_at_10_per_μm_eV": 4.94, "direct_absorption_at_589_nm_per_μm": 0, "efficiency_of_an_ideal_solar_cell_0.5_μm_thick_by_direct_absorption_percent": 0.0}, "ground_state": {"method": "r²SCAN", "program": "dft", "energy_above_hull_meV_per_atom": 8, "magnetic_order": "none"}, "notes_on_the_results": {"notes": ["Every transition is moved up by 0.65 eV, which makes the least direct gap 4.91 eV, as in HSE06. The band gap in HSE06 is 4.20 eV, and without phonons nothing is absorbed between the two.", "The transition across r²SCAN's least direct gap, at a point near k = (0.25, 0.25, 0), is weak: its Kane energy 2|p|²/m is 0.69 eV, as a mean over polarisations (0.98 across c and 0.12 along c). The first transition at that point whose mean Kane energy is 1 eV or more lies 0.53 eV higher. But absorption is strong just above that gap, so the transition across the least direct gap doesn't describe the edge.", "The polarisations' onsets lie close together: their spread, from where one reaches 1 per μm to where all do, is 0.01 eV.", "Up to 12 eV, the mean ε₂, smoothed, has peaks of 7.7 at 5.5 eV and 3.0 at 8.5 eV.", "Spin–orbit coupling, which is left out, narrows the least direct gap by 0.07 eV, and may move the onsets by as much.", "The remaining notes are on the crystal's structure and ground state.", "The crystal lies 8 meV per atom above another structure of this formula, one from our own calculations in space group Pbcn."]}, "run_times": {"this_property": ["HSE06 single point with band energies (12 atoms, 32 k-points, bands at 2 k-points): 19 s on 16 vCPUs (AMD EPYC).", "r²SCAN single point with independent-particle optics, 2 runs (12 atoms, 72 k-points): 11 s (1 k-point for the optics, 24 empty bands) and 91 s (44 empty bands) on 4 vCPUs (AMD EPYC).", "Together these used 12 vCPU-minutes."]}}